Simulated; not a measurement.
{"material": "Ag(001) on GeO₂(110) (rutile structure)", "family": "metal films on oxides and halides", "design": {"metal": "Ag(001)", "substrate": "r-GeO2(110)"}, "interface": "Ag(001) on GeO₂(110) (rutile structure)", "metal_structure": "fcc", "model": "A clean film on a clean face, at 0 K. It is strained to a common cell with at least six of its atoms to a layer, and never to a smaller one or a multiple of that, even where the two lattices match, so it usually meets the face at many different sites. The work of adhesion is the work to part them, or twice the metal's surface energy if that is less. The contact angle follows from it by the Young–Dupré equation.", "method": "r²SCAN+rVV10 with PAW at 450 eV, in the DFT code. The learned potential PET-MAD searched for the face's reconstruction and the film's placing, and DFT relaxed the lowest that it found, with the ceramic's lower half held and the film's outer layers rigid. There is no dipole correction. The ceramic's surface energy is the mean for slabs of six and of seven layers, which give 1.44 and 1.45 J/m², by r²SCAN+rVV10, with its own PAW datasets and a smooth cutoff centred on 540 eV. Those two had every atom free, 0.05 eV of smearing and a dipole correction. Each material's crystal, the ceramic's surface energy, the metal's and an insulator's band edges were calculated once beforehand, and aren't among this design's timed runs. The crystals and edges are from the DFT code, and a surface energy whose method isn't given above is from the DFT code.", "check_against_measurements": {"summary": "The work of adhesion was compared with published wetting, mostly read at second hand (Harding 1970, Ogino 1973, Li 1992, Gladkikh 2015, and others). Nearly all is of liquid drops, whose works were divided by 0.78, the median ratio of the liquids' measured tensions to the calculated surface energies. On 46 pairs, changes were 0.73 J/m² off, against 0.84 for predicting none, but changes of substrate alone were no better than predicting none, and Fe, Co and Ni on silica came out about 1 J/m² too low. So the least change is supported only for a change of metal. A single contact angle, fitted to all pairs, does better, at 0.60. Pairs that reacted in the laboratory were left out, though some are allowed here, such as Ti on MgO. The angle was not scored, and the height and the barrier are unchecked. Three pairs that were found later, on Y₂O₃ and BaTiO₃, were missed by 0.4 to 0.6 J/m², and leave those figures nearly as they are. Only 16 of the listed crystals were compared, so the rest are unchecked, as are films of Sb, Bi and compounds.", "properties": {"work of adhesion": {"bar": "missed, with an error in a change of 0.73 J/m² where at most 0.45 was allowed, and 73% of signs right where 80% were needed", "least_change_taken_as_resolved": "0.8 J/m²"}}, "failed": {"a work of adhesion's change between two substrates": "an error in a change of 0.68 J/m², against a bar of 0.45 and 0.60 for predicting no change"}}, "warnings": ["A barrier below about 1 eV may be no barrier at all, since r²SCAN's Fermi level stops near its own conduction edge, which lies up to 0.8 eV below HSE06's."], "caution": "Some of these results are doubtful; see the notes after them.", "work_of_adhesion_J_per_m2": 1.16, "work_to_part_J_per_m2": 1.16, "work_to_part_before_sides_relax_J_per_m2": 2.01, "work_to_part_by_PET_MAD_J_per_m2": 0.52, "given_back_as_sides_relax_J_per_m2": {"film": 0.01, "ceramic": 0.84}, "contact_angle_degrees": 96, "metal_surface_energy_J_per_m2": 1.29, "ceramic_surface_energy_mean_of_both_faces_J_per_m2": 1.44, "first_layer_above_highest_ceramic_atom_angstrom": 2.01, "first_layer_to_nearest_ceramic_atom": {"Ag–O": {"least_angstrom": 2.29, "mean_angstrom": 2.76, "film_atoms": 9, "film_atoms_near_the_least": 6, "near_means_within_angstrom": 0.35}, "Ag–Ge": {"least_angstrom": 2.52, "mean_angstrom": 3.41, "film_atoms": 9, "film_atoms_near_the_least": 1, "near_means_within_angstrom": 0.35}}, "in_the_top_angstrom_of_a_cell_of_the_bare_face": "1 O", "area_angstrom2": 71.4, "film_principal_strains": [0.0174, -0.0615], "angle_as_laid_between_film_shortest_in_plane_bond_and_face_shortest_repeat_degrees": 47.3, "k_mesh": [3, 3, 1], "electron_barrier_with_HSE06_edges_eV": 0.45, "ceramic_HSE06_gap_on_its_mesh_eV": 3.82, "barrier_range_over_the_middle_atoms_eV": 2.79, "barrier_definition": "The bulk's HSE06 conduction edge, lined up on the electrostatic potential at the slab's middle atoms, less the slab's r²SCAN+rVV10 Fermi level. The range is the span of those atoms' line-ups. That span is between single sites of a thin, relaxed slab, and isn't the mean's error. In 173 test designs the innermost atoms alone moved the mean by at most about 0.25 eV.", "bulk_HSE06_and_r2SCAN_edges_seconds_on_16_CPUs": 10, "structure_relaxed_by_PET_MAD": {"cell_angstrom": [[-6.219, 5.737, 0.0], [-6.219, -5.737, 0.0], [0.0, 0.0, 28.216]], "elements": ["O", "O", "O", "O", "Ge", "Ge", "Ge", "Ge", "O", "O", "O", "O", "O", "O", "O", "O", "Ge", "Ge", "Ge", "Ge", "O", "O", "O", "O", "O", "O", "O", "O", "Ge", "Ge", "Ge", "Ge", "O", "O", "O", "O", "O", "O", "O", "O", "Ge", "Ge", "Ge", "Ge", "O", "O", "O", "O", "O", "O", "O", "O", "Ge", "Ge", "Ge", "Ge", "O", "O", "O", "O", "O", "O", "O", "O", "Ge", "Ge", "Ge", "Ge", "O", "O", "O", "O", "Ag", "Ag", "Ag", "Ag", "Ag", "Ag", "Ag", "Ag", "Ag", "Ag", "Ag", "Ag", "Ag", "Ag", "Ag", "Ag", "Ag", "Ag", "Ag", "Ag", "Ag", "Ag", "Ag", "Ag", "Ag", "Ag", "Ag", "Ag", "Ag", "Ag", "Ag", "Ag", "Ag", "Ag", "Ag", "Ag"], "positions_angstrom": [[-3.109, 2.868, 5.5], [-3.109, -0.001, 5.5], [-9.328, -0.001, 5.5], [-9.328, 2.868, 5.5], [-9.328, -1.435, 6.576], [-3.109, 1.434, 6.576], [-9.328, 1.434, 6.576], [-3.109, -1.435, 6.576], [-5.066, 4.302, 6.584], [-5.066, 1.434, 6.584], [-5.066, -4.303, 6.584], [-5.066, -1.435, 6.584], [-7.372, -1.435, 6.583], [-7.372, -4.303, 6.583], [-7.372, 1.434, 6.583], [-7.372, 4.302, 6.583], [-6.219, -2.869, 6.834], [-6.219, 5.737, 6.834], [-6.219, -0.0, 6.834], [-6.219, 2.868, 6.834], [-3.11, 2.868, 7.942], [-3.11, -0.0, 7.942], [-9.329, -0.0, 7.942], [-9.329, 2.868, 7.942], [-6.219, -2.869, 8.642], [-6.219, 5.737, 8.642], [-6.219, -0.0, 8.642], [-6.219, 2.868, 8.642], [-6.219, -1.434, 9.844], [-6.219, -4.303, 9.844], [-6.219, 1.434, 9.844], [-6.219, 4.303, 9.844], [-8.12, -1.434, 9.844], [-1.901, 1.434, 9.844], [-8.12, 1.434, 9.844], [-1.901, -1.434, 9.844], [-10.537, -1.434, 9.844], [-4.318, 1.434, 9.844], [-10.537, 1.434, 9.844], [-4.318, -1.434, 9.844], [-3.11, 2.869, 9.844], [-3.11, -0.0, 9.844], [-9.329, 0.0, 9.844], [-3.11, -2.869, 9.844], [-6.22, -2.87, 11.073], [-6.22, 5.737, 11.068], [-6.22, 0.0, 11.082], [-6.219, 2.871, 11.069], [-3.111, 2.869, 11.796], [-3.11, 0.001, 11.794], [-9.33, 0.001, 11.794], [-9.33, 2.869, 11.796], [-9.335, -1.434, 13.079], [-3.109, 1.436, 13.081], [-9.332, 1.436, 13.081], [-3.105, -1.434, 13.079], [-5.058, 4.305, 13.142], [-5.053, 1.444, 13.141], [-5.056, -4.306, 13.141], [-5.051, -1.44, 13.144], [-7.388, -1.44, 13.146], [-7.384, -4.306, 13.143], [-7.387, 1.444, 13.143], [-7.382, 4.305, 13.145], [-6.22, -2.87, 12.878], [-6.22, 5.737, 12.865], [-6.22, -0.001, 12.899], [-6.22, 2.869, 12.868], [-3.113, 2.87, 14.243], [-3.104, -0.0, 14.233], [-9.334, -0.0, 14.232], [-9.326, 2.87, 14.243], [-14.544, 0.181, 16.394], [-12.436, 2.041, 16.432], [-16.672, -1.729, 16.396], [-12.437, -1.673, 16.431], [-10.329, 0.18, 16.396], [-14.491, -3.57, 16.395], [-16.602, 2.166, 16.397], [-14.42, 4.007, 16.395], [-18.658, 0.248, 16.409], [-16.598, 0.218, 18.496], [-14.514, 2.097, 18.51], [-12.437, 4.021, 18.515], [-14.54, -1.696, 18.52], [-12.436, 0.188, 18.536], [-10.358, 2.098, 18.511], [-12.437, -3.592, 18.517], [-10.332, -1.697, 18.521], [-8.275, 0.218, 18.496], [-14.509, 0.204, 20.678], [-12.436, 2.117, 20.678], [-16.582, -1.708, 20.678], [-12.436, -1.708, 20.678], [-10.363, 0.204, 20.678], [-14.509, -3.621, 20.678], [-16.582, 2.117, 20.678], [-14.509, 4.029, 20.678], [-18.655, 0.204, 20.678], [-16.582, 0.204, 22.716], [-14.509, 2.117, 22.716], [-12.436, 4.029, 22.716], [-14.509, -1.708, 22.716], [-12.436, 0.204, 22.716], [-10.363, 2.117, 22.716], [-12.436, -3.621, 22.716], [-10.363, -1.708, 22.716], [-8.29, 0.204, 22.716]]}, "structure_relaxed_by_DFT": {"cell_angstrom": [[-6.219, 5.737, 0.0], [-6.219, -5.737, 0.0], [0.0, 0.0, 28.216]], "elements": ["O", "O", "O", "O", "Ge", "Ge", "Ge", "Ge", "O", "O", "O", "O", "O", "O", "O", "O", "Ge", "Ge", "Ge", "Ge", "O", "O", "O", "O", "O", "O", "O", "O", "Ge", "Ge", "Ge", "Ge", "O", "O", "O", "O", "O", "O", "O", "O", "Ge", "Ge", "Ge", "Ge", "O", "O", "O", "O", "O", "O", "O", "O", "Ge", "Ge", "Ge", "Ge", "O", "O", "O", "O", "O", "O", "O", "O", "Ge", "Ge", "Ge", "Ge", "O", "O", "O", "O", "Ag", "Ag", "Ag", "Ag", "Ag", "Ag", "Ag", "Ag", "Ag", "Ag", "Ag", "Ag", "Ag", "Ag", "Ag", "Ag", "Ag", "Ag", "Ag", "Ag", "Ag", "Ag", "Ag", "Ag", "Ag", "Ag", "Ag", "Ag", "Ag", "Ag", "Ag", "Ag", "Ag", "Ag", "Ag", "Ag"], "positions_angstrom": [[-3.109, 2.868, 5.5], [-3.109, -0.001, 5.5], [-9.328, -0.001, 5.5], [-9.328, 2.868, 5.5], [-9.328, -1.435, 6.576], [-3.109, 1.434, 6.576], [-9.328, 1.434, 6.576], [-3.109, -1.435, 6.576], [-5.066, 4.302, 6.584], [-5.066, 1.434, 6.584], [-5.066, -4.303, 6.584], [-5.066, -1.435, 6.584], [-7.372, -1.435, 6.583], [-7.372, -4.303, 6.583], [-7.372, 1.434, 6.583], [-7.372, 4.302, 6.583], [-6.219, -2.869, 6.834], [-6.219, 5.737, 6.834], [-6.219, -0.0, 6.834], [-6.219, 2.868, 6.834], [-3.11, 2.868, 7.942], [-3.11, -0.0, 7.942], [-9.329, -0.0, 7.942], [-9.329, 2.868, 7.942], [-6.219, -2.869, 8.642], [-6.219, 5.737, 8.642], [-6.219, -0.0, 8.642], [-6.219, 2.868, 8.642], [-6.219, -1.434, 9.844], [-6.219, -4.303, 9.844], [-6.219, 1.434, 9.844], [-6.219, 4.303, 9.844], [-8.12, -1.434, 9.844], [-1.901, 1.434, 9.844], [-8.12, 1.434, 9.844], [-1.901, -1.434, 9.844], [-10.537, -1.434, 9.844], [-4.318, 1.434, 9.844], [-10.537, 1.434, 9.844], [-4.318, -1.434, 9.844], [-3.11, 2.869, 9.844], [-3.11, 0.0, 9.844], [-9.329, 0.0, 9.844], [-3.11, -2.869, 9.844], [-6.219, -2.895, 11.035], [-6.219, 5.738, 11.053], [-6.219, -0.0, 11.007], [-6.219, 2.895, 11.035], [-3.109, 2.869, 11.776], [-3.087, 0.0, 11.776], [-9.351, 0.0, 11.776], [-9.329, 2.869, 11.776], [-9.296, -1.439, 13.046], [-3.142, 1.44, 13.046], [-9.296, 1.44, 13.046], [-3.142, -1.439, 13.045], [-5.052, 4.307, 13.116], [-5.037, 1.494, 13.123], [-5.052, -4.306, 13.117], [-5.037, -1.494, 13.124], [-7.401, -1.494, 13.126], [-7.386, -4.306, 13.117], [-7.401, 1.494, 13.123], [-7.386, 4.307, 13.116], [-6.219, -2.843, 12.825], [-6.219, 5.738, 12.865], [-6.219, 0.001, 13.742], [-6.219, 2.843, 12.825], [-3.109, 2.869, 14.238], [-3.14, 0.0, 14.206], [-9.298, 0.0, 14.207], [-9.328, 2.869, 14.238], [-14.556, 0.019, 16.258], [-12.441, 1.838, 16.265], [-16.662, -1.957, 16.235], [-12.439, -1.797, 16.264], [-10.324, 0.021, 16.258], [-14.44, -3.737, 16.233], [-16.663, 1.995, 16.234], [-14.442, 3.778, 16.234], [-18.664, 0.016, 16.261], [-16.613, 0.02, 18.315], [-14.537, 1.916, 18.339], [-12.442, 3.819, 18.325], [-14.535, -1.877, 18.339], [-12.439, 0.02, 18.353], [-10.345, 1.92, 18.339], [-12.441, -3.778, 18.324], [-10.344, -1.878, 18.338], [-8.27, 0.022, 18.314], [-14.513, 0.021, 20.458], [-12.44, 1.934, 20.458], [-16.586, -1.891, 20.458], [-12.44, -1.891, 20.458], [-10.367, 0.021, 20.458], [-14.513, -3.804, 20.458], [-16.586, 1.934, 20.458], [-14.513, 3.846, 20.458], [-18.659, 0.021, 20.458], [-16.586, 0.021, 22.495], [-14.513, 1.934, 22.495], [-12.44, 3.846, 22.495], [-14.513, -1.891, 22.495], [-12.44, 0.021, 22.495], [-10.367, 1.934, 22.495], [-12.44, -3.804, 22.495], [-10.367, -1.891, 22.495], [-8.294, 0.021, 22.495]]}, "notes_on_the_results": {"warnings": ["The film lies on a thinner slab than the surface energy is for, and wasn't tried on a thicker one."]}, "run_times": ["search of a film's placings with PET-MAD (108 atoms): 55 s on 16 vCPUs (AMD EPYC).", "r²SCAN+rVV10 relaxation of a slab, 5 runs (36 to 108 atoms): 44 to 1,144 s each on 16 vCPUs (AMD EPYC).", "r²SCAN+rVV10 levels of a slab (108 atoms): 70 s on 16 vCPUs (AMD EPYC)."]}